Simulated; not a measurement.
{"formula": "Tb3ONSe2", "space_group": "C2/m", "property": "electronic permittivity and Born charges", "method": {"name": "HSE06 perturbation theory, with the ions held, on the structure from r²SCAN", "program": "our DFT code", "known_error": "In our tests of HSE06 on 19 crystals without moments, the electronic permittivity was typically 2% from the measured one, and at worst 35% too low, but no tested crystal had 4f in the core."}, "notes": ["The indices and the reflectance, at normal incidence, hold well below the gap and above the vibrations, and the polarisability is by Clausius and Mossotti's relation. A single permittivity is a mean over directions, and the single index and the reflectance follow from the mean electronic permittivity. The principal indices are listed lowest first, and the birefringence is their spread.", "Tensors have x along a and y in the plane of a and b, and a Born tensor is that of the atom at its site's listed position, with a row for each direction of the field. An element's sites are numbered in the structure's order.", "The structure's stability wasn't tested in HSE06.", "The remaining notes are on the crystal's structure and ground state.", "Tb is calculated as trivalent, with its 4f electrons held in the core, so their moment and levels are left out. Its PAW file is pslibrary's, regenerated with an added f projector that was set by agreement with VASP.", "Tb's filled 4f level can really lie above the anions' bands, and narrow the gap greatly.", "The gap in r²SCAN is usually too narrow, unless a real 4f level lies inside it."], "caution": "Some of these results are doubtful; see the notes after them.", "values": {"electronic_permittivity": 5.81, "refractive_index": 2.41, "principal_refractive_indices": [2.362, 2.418, 2.449], "birefringence": 0.086, "reflectance_below_the_gap": 0.171, "electronic_polarisability_Å3_per_formula_unit": 21.6, "electronic_permittivity_tensor": [[5.7, 0, 0.13], [0, 6.0, 0], [0.13, 0, 5.72]], "born_charges_e": [{"site": "Tb1", "mean": 3.97, "tensor": [[4.86, 0, 0.75], [0, 4.09, 0], [0.65, 0, 2.96]]}, {"site": "Tb2", "mean": 3.53, "tensor": [[3.03, 0, -0.4], [0, 3.66, 0], [-0.38, 0, 3.88]]}, {"site": "Tb3", "mean": 3.74, "tensor": [[3.69, 0, 0.05], [0, 3.73, 0], [0.11, 0, 3.79]]}, {"site": "O", "mean": -2.88, "tensor": [[-3.06, 0, 0.04], [0, -2.94, 0], [0.08, 0, -2.65]]}, {"site": "N", "mean": -3.59, "tensor": [[-4.37, 0, 0.23], [0, -3.29, 0], [0.32, 0, -3.11]]}, {"site": "Se1", "mean": -2.31, "tensor": [[-2.35, 0, -0.25], [0, -2.36, 0], [-0.47, 0, -2.23]]}, {"site": "Se2", "mean": -2.45, "tensor": [[-1.81, 0, -0.42], [0, -2.9, 0], [-0.31, 0, -2.64]]}]}, "structure": {"cell": {"a": 15.548, "b": 3.914, "c": 9.753, "beta": 98.17}, "sites": [["Tb", "4i", 0.0476, 0, 0.2586], ["Tb", "4i", 0.1943, 0, 0.675], ["Tb", "4i", 0.3926, 0, 0.0555], ["O", "4i", 0.4627, 0, 0.8623], ["N", "4i", 0.0952, 0, 0.811], ["Se", "4i", 0.2141, 0, 0.1497], ["Se", "4i", 0.3702, 0, 0.5289]], "relaxed_in": "r²SCAN", "starting_structure": "a calculated one from the Materials Project"}, "ground_state": {"method": "r²SCAN", "program": "our DFT code", "energy_above_hull_meV_per_atom": 2, "magnetic_order_without_4f_moments": "none"}, "notes_on_the_results": {"notes": ["The field's k-mesh was a little too coarse. So HSE06's response is corrected by two thirds of the change that r²SCAN shows from that mesh to a converged one, since HSE06's electronic permittivity changed by about that share in our tests. Uncorrected, the mean electronic permittivity is 5.75."]}, "run_times": {"this_property": ["Our DFT code, HSE06 single point (14 atoms, 25 k-points): 1.7 min on 16 vCPUs (AMD EPYC).", "Our DFT code, HSE06 DFPT permittivity and Born charges with their ground state (14 atoms, 25 k-points): 15 min on 32 vCPUs (AMD EPYC).", "Our DFT code, r²SCAN DFPT permittivity and Born charges with their ground state, 2 runs (14 atoms): 74 s (25 k-points) and 12 min (60 k-points, 768-point k-mesh for the field's response in a reduced basis) on 16 vCPUs (AMD EPYC).", "Together these used 12 vCPU-hours."]}}